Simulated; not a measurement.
{"subject": "Diffusion of one Co adatom on one layer of pseudomorphic Nb on Ta(110)", "series": ["Adatoms on one layer of pseudomorphic Nb on Ta(110), in which the adatom changes", "Co adatoms on Ta(110), with a pseudomorphic cap beneath them, in which the cap changes"], "substrate": "The cell has Nb₁₆Ta₄₈ and one adatom, in 11.41 × 11.41 Å at 109°, and is 22.5 Å high. It was cut from the bcc crystal (a = 3.294 Å in r²SCAN+rVV10), with close-packed rows along x, and its lowest 32 atoms are held. The added element's arrangement is a chosen model, begun on the sites that continue the metal's own stacking, and wasn't compared with others, such as mixed, clustered or misfitted ones. The clean slab was relaxed in each semilocal method, also from one random shake, which found nothing lower by over 0.02 eV. No other reconstruction was tried, whatever the real face does.", "method": {"r²SCAN+rVV10": "Plane-wave PAW in the DFT code, with a cutoff of 510 eV (the middle of a smooth one), 3 × 3 k-points centred on Γ, Gaussian smearing of 0.15 eV extrapolated to zero, and a dipole correction. Spin is collinear, with a free moment. Each site and saddle is converged to 0.03 eV/Å on DFT's own forces, and each saddle's DFT curvature along its path is negative or nearly zero, unless a doubt says otherwise. Forces had an SCF tolerance of 1e-6 eV an atom, which is looser than the default. Each energy had the default, and the program's search for lower electronic states.", "PBEsol": "Converged in the same way at its own lattice constant (-0.4%), with a cutoff of 420 eV. Its points began at r²SCAN+rVV10's, and it had no search of its own for other sites or paths.", "RPBE": "Converged in the same way at its own lattice constant (+1.4%), with a cutoff of 420 eV. Its points began at r²SCAN+rVV10's, and it had no search of its own for other sites or paths.", "search": "The learned potential PET-OMat-S v1.0.0, corrected to this case's 12 r²SCAN+rVV10 points, proposed the structures. From 6 unlike places it found 1 site and traced 2 paths between sites, and 1 exchange with one surface atom, of which DFT followed the lowest if it came within about 0.6 eV of the hops. Every energy here is DFT's, but which sites a saddle joins, and the stability of each point in other directions, rest on that corrected potential. An exchange that DFT didn't follow can still end far below the adatom's lowest site.", "left_out": "The energies have no zero-point or thermal part, and no spin–orbit coupling. The cell is neutral, and the surface has no defects but those named."}, "known_errors": ["No measurement on a strained, capped, alloyed or partly covered metal was compared. Against 87 measured barriers on flat faces, mostly of metals, r²SCAN+rVV10's median error is 26% (0.08 eV), more often too high than too low, which misses our mark of 20%. Between cases that share an adatom or a substrate and differ by over 0.1 eV, it has the right order in 169 of 186 pairs, with a mean error of 47% of the mean difference. The measurements have errors too, and those of different laboratories sometimes differ severalfold. On the 67 that all three have, the median errors are 25% in r²SCAN+rVV10, 26% in PBEsol and 19% in RPBE.", "Against 26 measured adsorption energies of metal atoms, nearly all on metals, r²SCAN+rVV10's median error is 26% (0.53 eV; always guessing the measured median gives 15%), and it binds too strongly in 21. That misses our mark of 10%.", "A harder search from other starts, begun on another potential, was made for 24 random cases of this sort. It changed none of 31 barriers by over 0.03 eV, and 2 more had a value in only one of the searches. Rearranged structures are only met by chance, and it met one over 0.1 eV below the usual search's lowest in 1 of those cases. In one its lowest site was 1.6 eV (20%) higher.", "In 15 random cases on flat metals, two more layers with a finer k-mesh and more vacuum changed barriers by a mean of 0.01 eV (2% of their mean size) and at most 0.03 eV, and adsorption energies by a mean of 0.04 eV (1% or less of their mean size) and at most 0.14 eV. In 1 case the larger cell gave no barrier. In one more the two cells' lowest sites were unlike structures, 2.8 eV apart.", "In 11 random cases on flat metals, a wider cell changed barriers by a mean of 0.01 eV (3% of their mean size) and at most 0.07 eV, and adsorption energies by a mean of 0.04 eV (1% of their mean size) and at most 0.11 eV. In one more the two cells' lowest sites were unlike structures, 1.1 eV apart."], "meanings": "An adsorption energy is from the clean slab and the free atom, and is negative where the atom binds. A barrier for hopping is the highest saddle on the lowest route that was found from the adatom's lowest site to a copy of it, less that site's energy. A structure counts as rearranged, and not as a site, if an atom of the slab has left its place, or if the adatom lies over 2 Å below where it would touch the slab from above (by covalent radii).", "energies_eV": {"barrier for hopping, in the easiest direction": {"r²SCAN+rVV10": 0.336, "PBEsol": 0.478, "RPBE": 0.421}, "adsorption energy": {"r²SCAN+rVV10": -4.094, "PBEsol": -5.118, "RPBE": -3.926}}, "agreement_between_methods": ["The barrier for hopping spans 0.142 eV among these 3 methods, or 34% of their mean size.", "The adsorption energy spans 1.192 eV among these 3 methods, or 27% of their mean size.", "They agree on the sign of each energy that more than one of them gives."], "rates_per_second": {"about": "At 25, 100, 250 and 400 °C, for crossing one copy of that saddle from the site that its barrier counts from, by transition-state theory with no tunnelling or recrossing. Every method takes r²SCAN+rVV10's prefactors, which treat the adatom alone, on a held slab, as a quantum harmonic oscillator. The prefactors haven't been checked against measurements, and an error of 0.1 eV in a barrier changes a rate 49-fold at 25 °C and 5.6-fold at 400 °C.", "hopping, in the easiest direction": {"prefactor": "1.8e12, 1.8e12, 1.8e12, 1.8e12 (from vibrations of 1.5, 4.1 and 4.8 THz at the site, and 3.6 and 4.7 THz across the saddle)", "r²SCAN+rVV10": "3.7e6, 5.1e7, 1.0e9, 5.4e9", "PBEsol": "1.5e4, 6.2e5, 4.4e7, 4.6e8", "RPBE": "1.4e5, 3.6e6, 1.5e8, 1.2e9", "fastest_over_slowest": "2.5e2, 83, 23, 12"}}, "routes_in_r²SCAN+rVV10": {"barrier for hopping, in the easiest direction": "Routes of this height span the whole plane. On the corrected potential one of them has 1 move, of 2.9 Å, and advances by (-2.9, 0.0) Å."}, "sites_and_saddles_in_r²SCAN+rVV10": {"lowest site": {"place": "a long bridge (the lattice's own site)", "nearest_neighbours_A": "2 Nb at 2.46, 2 Nb at 2.82", "height_over_the_clean_slab's_outermost_atom_A": 1.76, "most_displaced_atom_of_the_slab": "Nb, by 0.10 Å", "adatom's_Bader_charge_e": -0.52, "adatom's_Hirshfeld_moment_muB": 1.76, "cell's_moment_muB": 1.0, "change_in_the_work_function_eV": -0.2, "atoms_around_the_adatom_A": "Co 0.00 0.00 0.00; Nb 0.99 1.40 -1.77; Nb -0.99 -1.40 -1.77; Nb -1.85 1.31 -1.69; Nb 1.85 -1.31 -1.69; Ta 0.00 0.00 -4.01"}, "saddle of the hop": {"energy_over_the_lowest_site_eV": 0.336, "place": "a short bridge", "nearest_neighbours_A": "2 Nb at 2.43", "height_over_the_clean_slab's_outermost_atom_A": 1.88, "most_displaced_atom_of_the_slab": "Nb, by 0.12 Å", "adatom's_Bader_charge_e": -0.46, "adatom's_Hirshfeld_moment_muB": 1.88, "cell's_moment_muB": 1.62, "change_in_the_work_function_eV": -0.24, "adatom's_rough_share_of_the_motion_along_the_path": 0.96, "atoms_around_the_adatom_A": "Co 0.00 0.00 0.00; Nb 0.51 -1.40 -1.92; Nb -0.51 1.40 -1.92; Nb -2.30 -1.32 -1.79; Nb 2.30 1.32 -1.79; Nb -3.37 1.38 -1.86; Nb 3.37 -1.38 -1.86"}}, "clean_surface": {"work_function_eV": {"r²SCAN+rVV10": 4.71, "PBEsol": 4.63, "RPBE": 4.38}, "top_layer's_d_band_centre_from_the_Fermi_level_eV": {"r²SCAN+rVV10": {"Nb": 0.98}}}, "free_atom": {"moment_muB": {"r²SCAN+rVV10": 3.0, "PBEsol": 3.0, "RPBE": 3.0}}, "notes_on_the_results": {"doubts": ["The methods give the adatom unlike spins at its lowest site, with 1.8 μB in r²SCAN+rVV10, 0.0 μB in PBEsol and 0.5 μB in RPBE."]}, "run_times": ["r²SCAN+rVV10 relaxation of a bulk metal in the DFT code (1 atoms): 12 s on 8 vCPUs (AMD EPYC).", "r²SCAN+rVV10 relaxation of a clean slab (64 atoms): 770 s on 16 vCPUs (AMD EPYC).", "search for sites and paths on the learned potential PET-OMat-S v1.0.0 (65 atoms): 67 s on 8 vCPUs (Intel Xeon).", "r²SCAN+rVV10 single points that steer the search in the DFT code, 2 runs (65 atoms): 540 to 854 s each on 16 vCPUs (AMD EPYC, Intel Xeon 6975P-C).", "search for sites and paths on the learned potential PET-OMat-S v1.0.0, corrected to the DFT points so far, 3 runs (65 atoms): 76 to 216 s each on 8 vCPUs (AMD EPYC).", "r²SCAN+rVV10 points that settle a minimum, and its search for lower states, in the DFT code (65 atoms): 1,344 s on 16 vCPUs (AMD EPYC).", "convergence of a site or saddle in the DFT code, with no result as it ran out of memory: 2,715 s on 16 vCPUs (Intel Xeon).", "r²SCAN+rVV10 points that settle a saddle, and its search for lower states, in the DFT code (65 atoms): 3,911 s on 32 vCPUs (Intel Xeon).", "r²SCAN+rVV10 single point of a clean slab, with the search for lower states, in the DFT code (64 atoms): 989 s on 16 vCPUs (AMD EPYC).", "r²SCAN+rVV10 states of a free atom in the DFT code (1 atoms): 152 s on 8 vCPUs (AMD EPYC).", "r²SCAN+rVV10 single points for the adatom's vibrations in the DFT code, 2 runs (65 atoms): 1,660 to 2,429 s each on 16 vCPUs (AMD EPYC, Intel Xeon 6975P-C).", "PBEsol relaxation of a bulk metal in the DFT code (1 atoms): 8 s on 8 vCPUs (AMD EPYC).", "PBEsol relaxation of a clean slab, 2 runs (64 atoms): 32 to 356 s each on 16 vCPUs (AMD EPYC).", "PBEsol single point of a clean slab, with the search for lower states, in the DFT code (64 atoms): 649 s on 16 vCPUs (Intel Xeon 6975P-C).", "PBEsol states of a free atom in the DFT code (1 atoms): 26 s on 8 vCPUs (AMD EPYC).", "PBEsol points that settle a minimum, and its search for lower states, in the DFT code (65 atoms): 895 s on 16 vCPUs (AMD EPYC).", "PBEsol points that settle a saddle, and its search for lower states, in the DFT code (65 atoms): 2,937 s on 16 vCPUs (AMD EPYC).", "RPBE relaxation of a bulk metal in the DFT code (1 atoms): 9 s on 8 vCPUs (AMD EPYC).", "RPBE relaxation of a clean slab, 2 runs (64 atoms): 41 to 382 s each on 16 vCPUs (AMD EPYC).", "RPBE single point of a clean slab, with the search for lower states, in the DFT code (64 atoms): 707 s on 16 vCPUs (Intel Xeon 6975P-C).", "RPBE states of a free atom in the DFT code (1 atoms): 30 s on 8 vCPUs (AMD EPYC).", "RPBE points that settle a minimum, and its search for lower states, in the DFT code (65 atoms): 3,295 s on 16 vCPUs (Intel Xeon).", "RPBE points that settle a saddle, and its search for lower states, in the DFT code (65 atoms): 881 s on 16 vCPUs (AMD EPYC)."]}